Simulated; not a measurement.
{"formula": "Ra3Mn2IrO9", "space_group": "R-3m", "property": "relaxed structure and formation energy", "method": {"name": "r²SCAN+U (U = 1.7 eV on Mn)", "program": "dft", "known_error": "On oxides and halides with a U in our tests, it missed measured formation enthalpies by 0.03 eV per atom and volumes by 1% on average."}, "notes": ["DFT took every step of the relaxation. No distortion of lower symmetry was looked for, except any that an order of spins or orbitals brings, so the crystal may be unstable against one.", "The values with spin–orbit coupling rest on a further run, with no atom moved and the spins started along c. All the others leave it out.", "The hull is built from a list of measured and predicted phases of these elements, in the same method. Most of those were relaxed by a learned potential and then loosely by DFT, which in a few left the potential's cell as it was.", "The energies of the metals with a U, and of O₂, F₂ and Cl₂, each have a shift that is fitted to measured formation enthalpies.", "A label such as Ra1 counts that element's sites, in the structure's order.", "The formation energy is relative to bcc Ra, Mn's fitted energy, fcc Ir and O₂'s fitted energy.", "Our list of phases has no other structure of this formula, so none was compared.", "Nearly all the compounds of Ra from which the hull is built are copies of like elements' compounds, so a missing competing phase is likelier than usual.", "Radium has no stable isotope, so this crystal is radioactive.", "The magnetic orders were compared without spin–orbit coupling, which is strong on Ir, and can change which is lowest.", "r²SCAN+U can choose the wrong magnetic order, or give one to a crystal that really has none."], "caution": "Some of these results are doubtful; see the notes after them.", "values": {"formation_energy_eV_per_atom": -2.234, "energy_above_hull_meV_per_atom": 45, "band_gap_eV": 0.0, "states_at_fermi_level_per_eV_per_atom": 0.1, "unenhanced_sommerfeld_coefficient_mJ_per_K2_per_mol_of_atoms": 0.23, "density_g_per_cm3": 8.63, "volume_Å3_per_atom": 14.42, "magnetic_order": "ferrimagnetic", "kind_of_order_is_decided_in_this_method": true, "net_moment_μB_per_formula_unit": 5.0, "formation_energy_with_spin_orbit_eV_per_atom": -2.239, "band_gap_with_spin_orbit_eV": 0.0, "states_at_fermi_level_with_spin_orbit_per_eV_per_atom": 0.08, "dimensions_of_bonding": 3, "is_polar": false, "nearest_neighbours_Å": {"Ir–O": 1.95, "Mn–O": 1.95, "Ra–O": 2.93}, "neighbours": {"Ra1": "12 O (6 at 2.93 and 6 at 3.04 Å) [RaO₁₂ cuboctahedron]", "Ra2": "12 O (6 at 2.94, 3 at 3.01 and 3 at 3.03 Å) [RaO₁₂ anticuboctahedron]", "Mn": "6 O (3 at 1.95 and 3 at 2.08 Å) [MnO₆ octahedron, angles 78 to 98°]", "Ir": "6 O at 1.95 Å [IrO₆ octahedron, angles 84 to 96°]", "O1": "2 Mn at 1.95 Å (180° apart) and 4 Ra (2 at 2.93 and 2 at 3.01 Å)", "O2": "1 Ir at 1.95 Å, 1 Mn at 2.08 Å (Ir–O–Mn 83°) and 4 Ra (2 at 2.94, 1 at 3.03 and 1 at 3.04 Å)"}, "shortest_distances_of_other_pairs_Å": {"Mn–Ir": 2.67, "Ra–Mn": 3.45, "Ra–Ir": 3.57, "Mn–Mn": 3.89}, "lowest_mixture_of_other_formulas": [{"formula": "RaMnO3", "space_group": "P6_3/mmc", "share_of_atoms": 0.667, "formation_energy_eV_per_atom": -2.487, "structure_is_by_analogy": true}, {"formula": "RaIrO3", "space_group": "P6_3/mmc", "share_of_atoms": 0.333, "formation_energy_eV_per_atom": -1.864, "structure_is_by_analogy": true}], "energy_above_that_mixture_meV_per_atom": 45}, "structure": {"cell": {"a": 5.863, "c": 21.792}, "sites": [["Ra", "3a", 0, 0, 0], ["Ra", "6c", 0, 0, 0.2193], ["Mn", "6c", 0, 0, 0.3775], ["Ir", "3b", 0, 0, 0.5], ["O", "9e", 0.5, 0, 0], ["O", "18h", 0.1489, 0.8511, 0.5568]], "relaxed_in": "r²SCAN+U (U = 1.7 eV on Mn)", "before_relaxation": {"source": "a guess, made by putting other elements into another crystal's structure, with its cell estimated from like compounds, by learned potentials and a fit to DFT's volumes", "space_group": "R-3m", "cell": {"a": 5.797, "c": 21.876}, "sites": [["Ra", "3a", 0, 0, 0], ["Ra", "6c", 0, 0, 0.2222], ["Mn", "6c", 0, 0, 0.3795], ["Ir", "3b", 0, 0, 0.5], ["O", "9e", 0.5, 0, 0], ["O", "18h", 0.1505, 0.8495, 0.5629]]}}, "notes_on_the_results": {"notes": ["The states at the Fermi level are averaged over about 0.1 eV. Its bands overlap so little that this average may be what gives it most of them, so they and the Sommerfeld coefficient are only rough.", "Through its 12 O, Ra1 shares faces with 8 Ra and 6 Mn, and corners with 6 Ra and 6 Ir. Through its 12 O, Ra2 shares faces with 7 Ra, 4 Mn and 3 Ir, and corners with 9 Ra and 3 Mn. Through its 6 O, Mn shares faces with 7 Ra and 1 Ir, and corners with 3 Ra and 3 Mn (Mn–O–Mn 180°). Through its 6 O, Ir shares faces with 6 Ra and 2 Mn, and corners with 6 Ra.", "The relaxed crystal is itself among the listed phases, one built by analogy with a form of Ba₃Mn₂IrO₉.", "Occupations of the d shells' natural orbitals, out of 1 for each spin, with U = 1.7 eV on Mn: Mn, majority 0.99 × 3, 0.70 × 2 and minority 0.20 × 2, 0.10, 0.09 × 2.", "The electrons with a U may settle in several states, and this is the lowest that a search found in this cell.", "Any gap is under 0.05 eV, as the valence and conduction bands touch or nearly do.", "With spin–orbit coupling any gap is at most 0.04 eV.", "The crystal comes out as a metal with its U, which suits insulators: a U favours moments, and an order of charges or orbitals that would open a gap can be missed."]}, "run_times": {"relaxation_and_ground_state": ["r²SCAN+U single point, 23 runs (spin-polarised): from 23 s (15 atoms, 25 k-points, light settings) to 6.8 min (30 atoms, 25 k-points) on 4 vCPUs (Intel Xeon), summing to 53 min.", "r²SCAN+U single point, 13 runs (spin-polarised): from 17 s (30 atoms, 50 k-points, light settings) to 6.7 min (30 atoms, 54 k-points, light settings) on 16 vCPUs, summing to 21 min.", "r²SCAN+U search for the lowest filling of the orbitals, 3 runs (16 k-points, spin-polarised, light settings): from 29 s (15 atoms) to 3.0 min (30 atoms) on 4 vCPUs (Intel Xeon), summing to 4.7 min.", "r²SCAN+U relaxation, 6 runs (spin-polarised): from 1.9 min (30 atoms, 50 k-points, 9 steps) to 31 min (30 atoms, 108 k-points, 11 steps) on 16 vCPUs, summing to 53 min.", "r²SCAN+U single point with band energies, 4 runs (15 atoms, 500 k-points, spin-polarised): from 24 s (bands at 76 k-points) to 2.6 min (bands at 435 k-points) on 16 vCPUs, summing to 6.7 min.", "r²SCAN+U single point with density of states (15 atoms, 108 k-points, 864-point k-mesh for the density of states, spin-polarised): 39 s on 16 vCPUs (Intel Xeon).", "r²SCAN+U+SOC single point with density of states (15 atoms, 108 k-points, 864-point k-mesh for the density of states): 88 s on 16 vCPUs (AMD EPYC).", "r²SCAN+U+SOC single point with band energies (15 atoms, 108 k-points, bands at 16 k-points): 2.4 min on 16 vCPUs (Intel Xeon).", "Together these used 27 vCPU-hours."]}}